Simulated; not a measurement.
{"formula": "PbMoO4", "space_group": "I4_1/a", "property": "the elastic constants, and the bulk, shear and Young's moduli, in a hybrid", "method": {"name": "small strains in a hybrid, starting from the crystal as relaxed in r²SCAN0", "program": "dft", "run_in": "r²SCAN0", "as_run": ["The DFT code strained the relaxed crystal in r²SCAN0. Its stresses are corrected for a coarse k-mesh by runs of r²SCAN."], "in_general": "The crystal is strained slightly along each independent direction, in the hybrid that relaxed it and its own magnetic order. Each cell's atoms are relaxed on a coarse k-mesh, and r²SCAN's change of stress on a fine one corrects for that, except in a magnetic or correlated insulator, or where a strain nearly closes r²SCAN's gap. The moduli are Hill's means at 0 K. The DFT code relaxes the crystal and each strained cell's atoms, and gives the stresses. Our own scripts combine them and fit the constants."}, "notes": ["The DFT code strained the relaxed crystal in r²SCAN0. Its stresses are corrected for a coarse k-mesh by runs of r²SCAN."], "structure": {"origin_choice": 2, "cell": {"a": 5.436, "c": 12.018}, "sites": [["Pb", "4a", 0, 0.25, 0.125], ["Mo", "4b", 0, 0.25, 0.625], ["O", "16f", 0.1365, 0.0177, 0.7058]], "relaxed_in": "r²SCAN0", "starting_structure": "a measured one from the Crystallography Open Database"}, "values": {"bulk_modulus_in_GPa": 78, "shear_modulus_in_GPa": 26, "Young's_modulus_in_GPa": 70}, "notes_on_the_results": {"notes": ["Elastic constants in GPa (atoms relaxed under strains of about 1%, x along a and y in the plane of a and b): C₁₁ = 115, C₁₂ = 74.7, C₁₃ = 56.5, C₃₃ = 104, C₄₄ = 27.8, C₆₆ = 39.6, C₁₆ = −15.6.", "A polycrystal, by Hill's mean: bulk modulus 78.2 GPa, shear modulus 26.0 GPa, Young's modulus 70.2 GPa, Poisson's ratio 0.35.", "Held at the hybrid's lattice and not its own, and with its atoms relaxed, r²SCAN gives a bulk modulus of 79.4 GPa and a shear modulus of 27.3 GPa."]}, "run_times": {"this_calculation": ["r²SCAN relaxation in a fixed cell for the elastic constants, 5 runs (12 atoms, 128 k-points): from 17 s to 54 s (both of those: 7 steps) on 16 vCPUs (AMD EPYC), summing to 2.8 min.", "r²SCAN0 relaxation in a fixed cell for the elastic constants, 4 runs (12 atoms, 16 k-points): from 1.8 min (4 steps) to 3.2 min (7 steps) on 16 vCPUs (AMD EPYC), summing to 9.2 min.", "r²SCAN single point for the elastic constants, 8 runs (12 atoms): from 5 s (16 k-points) to 18 s (128 k-points) on 4 vCPUs (Intel Xeon), summing to 80 s.", "Together these used 3.3 vCPU-hours."]}}